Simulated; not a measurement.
{"formula": "Pd2Ag4Au3", "space_group": "C2/m", "property": "Bader charges", "method": {"name": "r²SCAN, with Bader's analysis of the density", "program": "our DFT code", "known_error": "In our tests on over 100 crystals, our DFT code's and VASP's mean charges of an element differed by 0.01 e in the median, and by about 0.3 e at most, in perchlorates, where our DFT code's match a calculation with all the electrons."}, "notes": ["Sites are numbered by element in the order of the structure's list, and are given only where an element's atoms differ by 0.05 e or more.", "A Bader charge is not an oxidation state: in a salt it's usually smaller, and in an alloy it also counts how the atoms share the space.", "Our own script averages the atoms' charges, and gives any maximum of the density on a bond between two like atoms of a non-metal or metalloid to those atoms.", "Electrons between the atoms, as in an electride, count as an atom's unless the density has a maximum there.", "The values leave out spin–orbit coupling."], "values": {"mean_charges_e": {"Pd": -0.07, "Ag": 0.2, "Au": -0.22}, "charges_of_unlike_sites_e": {"Au1": -0.27, "Au2": -0.19}, "mean_basin_volumes_Å3": {"Pd": 16.4, "Ag": 15.6, "Au": 18.6}}, "structure": {"cell": {"a": 9.135, "b": 4.06, "c": 8.607, "beta": 109.31}, "sites": [["Pd", "4i", 0.3345, 0, 0.778], ["Ag", "4i", 0.0007, 0, 0.6682], ["Ag", "4i", 0.3327, 0, 0.1102], ["Au", "2a", 0, 0, 0], ["Au", "4i", 0.3315, 0, 0.4422]], "relaxed_in": "r²SCAN", "starting_structure": "a calculated one from the Alexandria database"}, "ground_state": {"method": "r²SCAN", "program": "our DFT code", "energy_above_hull_meV_per_atom": 0, "magnetic_order": "none"}, "run_times": {"this_property": ["Our DFT code, r²SCAN single point with Bader charges (9 atoms, 675 k-points): 17 s on 16 vCPUs (AMD EPYC)."]}}